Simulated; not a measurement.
{"formula": "LiSr4Si4N8F", "space_group": "P4nc", "property": "spontaneous polarisation and its reversal", "method": {"name": "r²SCAN, by the Berry phase along a path from a relaxed non-polar structure, at 0 K", "program": "The DFT code, with our own scripts for that structure, the path, the branch and the barrier", "known_error": "In our tests on 22 ferroelectric phases, the polarisation at 0 K was typically 28% from the one measured at finite temperature and usually too high, by half or more in all five with barriers under 5 meV per atom. At worst it was 6.6 times the measured one in SrBi₂Ta₂O₉ and 3.5 times in Sn₂P₂S₆, or 1.9 and 2.3 times other published values, which we took up only after seeing those misses. No measurement tests the barrier or the field."}, "notes": ["The polarisation is the change from the reference, a non-polar structure halfway to the reversed crystal, on the one branch that the Berry phase follows over 6 points of a path from there to the crystal, which are interpolated and not relaxed. It is the charge that this route carries, and one that moves other atoms, or turns whole molecules, can give another size or the opposite sign.", "The reference was relaxed with its symmetry held, and is given with its own axes, origin and order of sites.", "The shifts of the crystal's sites run from the reference to the crystal, and are measured from the mean of the F atoms.", "The reference is the top of the path. Another route could be easier.", "The ideal field comes from the path's steepest slope of the energy against the polarisation, with the whole crystal turning over at once. Real crystals switch at far lower fields, by moving the walls between domains, if they don't break down first.", "Of six far references that were found, DFT was given only the one that a learned potential, PET-OMat, chose after relaxing each itself. No value here is the potential's.", "References were sought only in the crystal's primitive cell. An antipolar order that needs a larger cell wasn't tried, and could lie far lower, even below the crystal.", "The remaining notes are on the crystal's structure and ground state.", "The gap in r²SCAN is typically 20 to 30% too narrow, by our tests."], "caution": "Some of these results are doubtful; see the notes after them.", "values": {"spontaneous_polarisation_μC_per_cm2": 2.9, "switching_barrier_upper_bound_meV_per_atom": 2.4, "polar_well_depth_upper_bound_meV_per_atom": 2.4, "ideal_switching_field_upper_bound_MV_per_cm": 15.4, "its_components_along_the_axes_μC_per_cm2": {"c": 2.9}, "quanta_between_branches_μC_per_cm2": {"c": 18.4}, "shifts_along_the_polarisation_Å": {"Li": 0.7, "Sr": 0.22, "Si": 0.2, "N1": 0.24, "N2": 0.2, "F": 0.0}, "reference_band_gap_eV": 2.79, "reference_energy_above_the_crystal_meV_per_atom": 2.4, "reference_structure": {"space_group": "P4/mnc", "cell": {"a": 9.321, "c": 5.503}, "sites": [["Li", "2a", 0, 0, 0], ["Sr", "8h", 0.2349, 0.4436, 0], ["Si", "8h", 0.1193, 0.7692, 0], ["N", "8g", 0.1733, 0.6733, 0.25], ["N", "8h", 0.0648, 0.2081, 0], ["F", "2b", 0, 0, 0.5]]}}, "structure": {"cell": {"a": 9.319, "c": 5.5}, "sites": [["Li", "2a", 0, 0, -0.0009], ["Sr", "8c", 0.0561, 0.2667, 0.4102], ["Si", "8c", 0.1196, 0.7702, 0.9077], ["N", "8c", 0.0644, 0.2085, 0.9142], ["N", "8c", 0.1729, 0.675, 0.6568], ["F", "2a", 0, 0, 0.371]], "relaxed_in": "r²SCAN", "starting_structure": "a calculated one from the Materials Cloud three-dimensional crystals database, as copied in the data set Massive Atomic Diversity"}, "ground_state": {"method": "r²SCAN", "program": "dft", "energy_above_hull_meV_per_atom": 0, "magnetic_order": "none"}, "notes_on_the_results": {"notes": ["The path has a gap at every point that was calculated.", "The search went on to far references, which take a large shear, or a shift of over 1.2 Å for some atom or 0.56 Å as a root mean square. Their paths' values are printed only for comparison, since a real crystal may well not switch by so long a route.", "A far one, in space group I4/mmm, lies 56.0 meV per atom above the crystal. Its unrelaxed path's barrier is 56.0 meV per atom, and it carries 2.9 μC/cm²."]}, "run_times": {"this_property": ["r²SCAN relaxation, 3 runs (36 atoms): from 12 s (54 k-points, 2 steps) to 17 s (24 k-points, 6 steps) on 16 vCPUs (AMD EPYC), summing to 44 s.", "r²SCAN single point, 2 runs (36 atoms): 13 s (80 k-points) and 14 s (72 k-points) on 16 vCPUs (AMD EPYC).", "r²SCAN single point (18 atoms, 160 k-points): 17 s on 4 vCPUs (AMD EPYC).", "r²SCAN single point with band energies, 2 runs: 10 s (36 atoms, 24 k-points, bands at 24 k-points) and 11 s (18 atoms, 96 k-points, bands at 72 k-points) on 16 vCPUs (AMD EPYC).", "r²SCAN single point with band energies, 2 runs: 15 s (18 atoms, 96 k-points, bands at 6 k-points) and 16 s (36 atoms, 24 k-points, bands at 3 k-points) on 4 vCPUs (AMD EPYC).", "r²SCAN single point with Berry-phase polarisation, 16 runs (36 atoms, 45 k-points): 22 to 35 s each on 4 vCPUs (AMD EPYC), summing to 7.5 min.", "The learned potential PET-OMat, screening of polarisation-switching paths (36 atoms, 6 paths): 67 s on 4 vCPUs (AMD EPYC).", "Together these used 62 vCPU-minutes."]}}